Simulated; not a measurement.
{"material": "amorphous Si₃₈Al₃₇P₂₅ oxide", "family": "silicate glasses and oxynitrides", "design": {"base": "Si", "second": "P", "second_percent": 25, "third": "Al", "third_percent": 37, "fourth": null, "fourth_percent": 0, "nitrogen": 0}, "nominal_atomic_percent": {"Al": 12.59, "O": 65.99, "P": 8.5, "Si": 12.93}, "method": "One cell of this glass, which learned potentials quenched from the melt and DFT then relaxed. One cell's values scatter about the glass's. Springs kept the hot anions from pairing. So fast a quench leaves more disorder than a real glass has, and the composition may really crystallise or unmix. VASP then calculated the cells in r²SCAN+rVV10 at one k-point, without spin. A cell counts as relaxed if no force is over 0.15 eV/Å. A learned potential proposes how the ions follow a strain or a field, and directions in which it slides are pinned. That can leave one cell's modulus a fifth too high. The moduli are Voigt's averages, an upper bound. Neighbours are counted within 1.32 times the cation's usual distance to its three nearest anions, and their means are over the cations. The mean bond length averages each kind of bond's median. The formation energy is from the elements' crystals and molecules, whose runs had their own cutoff and k-meshes, with no correction. The electrons' responses are plain r²SCAN's. The spectrum is of independent electrons on a finer mesh, with the empty bands raised by HSE06's shift. Tauc's line is fitted where α is 30,000 to 200,000 per cm, and no gap is given where it ends well below the cells' lowest transitions. The index is at 633 nm, from ε∞ in a finite field, with that spectrum's dispersion.", "check_against_measurements": {"summary": "Against measurements on dense films and bulk glasses of oxides and oxynitrides, this method's mean error, and its root-mean-square error in a change, were: density 1% low and 5% (45 cases); Young's modulus 18% low and 21% (29 cases); index 1% high and 3% (34 cases); dielectric constant κ 3% low and 37% (76 cases); Tauc gap 13% low and 23% (31 cases, and 1 with no value). Over amorphous materials of all sorts, they were 1% high and 2% for 50 bond lengths, and 1% high and 13% for 53 coordination numbers. No formation energy or thermal conductivity was compared.", "properties": {"density": {"bar": "met", "least_change_taken_as_resolved": "12%"}, "Young's modulus": {"bar": "missed, with an error in a change of 21% (23% among films), against a bar of 11% and 64% for predicting no change", "least_change_taken_as_resolved": "26%"}, "refractive index": {"bar": "missed, with an error in a change of 4.1% among films, against a bar of 3.5% and 19% for predicting no change", "least_change_taken_as_resolved": "7%"}, "dielectric constant κ": {"bar": "missed, with an error in a change of 37% (45% among films), against a bar of 15% and 90% for predicting no change", "least_change_taken_as_resolved": "57%"}, "Tauc gap": {"bar": "missed, with an error in a change of 23%, against a bar of 9% and 39% for predicting no change", "least_change_taken_as_resolved": "26%"}, "mean bond length": {"bar": "missed, with an error in a change of 2.7% among films, against a bar of 2% and 22% for predicting no change", "least_change_taken_as_resolved": "4%"}, "mean coordination number": {"bar": "missed, with an error in a change of 13% (15% among films), against a bar of 10% and 69% for predicting no change", "least_change_taken_as_resolved": "17%"}}}, "atoms_in_the_cell": {"Al": 12, "O": 64, "P": 8, "Si": 13}, "density_g_per_cm3": 2.451, "youngs_modulus_gpa": 69.318, "mean_coordination": 4.03, "mean_bond_length_angstrom": 1.648, "formation_energy_ev_per_atom": -2.893, "static_dielectric_constant": 4.51, "refractive_index": 1.508, "tauc_gap_ev": 7.273, "bulk_modulus_gpa": 38.596, "shear_modulus_gpa": 28.866, "electronic_dielectric_constant": 2.248, "hse06_gap_between_levels_at_gamma_ev": 6.411, "failures": [], "structure_from_the_learned_potential": {"cubic_cell_side_angstrom": 10.989, "positions_angstrom": {"Al": [[1.46, 7.311, 2.919], [10.361, 2.194, 1.329], [7.384, 3.349, 1.745], [10.881, 7.363, 0.167], [9.272, 3.334, 8.061], [1.135, 4.551, 3.919], [6.259, 7.268, 0.033], [6.502, 9.858, 5.476], [4.323, 5.407, 8.014], [8.348, 5.656, 5.223], [1.53, 10.284, 4.62], [10.342, 8.718, 3.154]], "O": [[6.884, 9.338, 3.877], [3.123, 7.084, 2.634], [5.56, 6.689, 8.097], [0.221, 8.947, 10.612], [8.831, 4.908, 8.681], [9.487, 6.81, 10.228], [9.104, 1.713, 4.815], [7.165, 5.989, 10.231], [10.935, 7.479, 1.93], [7.478, 2.74, 0.164], [9.061, 9.531, 2.371], [6.671, 10.255, 1.383], [3.598, 8.321, 6.892], [4.499, 4.325, 6.595], [0.766, 6.337, 4.253], [9.216, 2.182, 9.284], [2.747, 6.018, 7.749], [10.868, 3.727, 0.554], [9.501, 0.644, 7.097], [9.458, 1.009, 0.524], [6.71, 8.563, 6.708], [10.001, 8.201, 4.777], [1.136, 8.996, 3.483], [2.123, 10.643, 9.925], [6.008, 2.764, 2.614], [4.234, 4.334, 9.365], [1.334, 4.995, 2.165], [2.634, 4.901, 4.939], [2.325, 10.371, 6.143], [0.939, 1.542, 1.811], [7.335, 0.369, 5.948], [5.664, 6.445, 3.23], [7.006, 6.106, 6.236], [7.972, 4.106, 4.542], [2.397, 2.914, 6.388], [10.895, 3.463, 7.193], [10.542, 3.96, 4.269], [4.032, 10.744, 8.113], [4.87, 10.275, 5.641], [0.98, 7.58, 6.528], [3.439, 2.093, 2.183], [4.104, 4.598, 2.404], [7.207, 7.67, 1.705], [4.238, 2.987, 4.571], [6.448, 8.772, 10.248], [2.357, 3.87, 0.181], [0.944, 5.929, 10.898], [2.327, 0.418, 3.557], [3.552, 1.822, 9.828], [1.958, 8.232, 8.879], [9.818, 5.973, 6.065], [7.32, 0.337, 10.035], [4.858, 6.578, 0.73], [4.757, 10.719, 10.634], [7.352, 5.159, 1.852], [1.031, 1.285, 7.523], [8.125, 6.65, 3.753], [0.184, 9.988, 8.138], [0.042, 10.79, 5.365], [1.704, 2.829, 3.78], [9.018, 2.841, 2.466], [1.778, 3.358, 8.758], [8.026, 7.223, 8.256], [8.117, 2.649, 6.88]], "P": [[1.234, 2.789, 7.453], [1.098, 4.637, 0.694], [3.475, 3.85, 5.604], [2.059, 1.71, 2.84], [8.463, 1.33, 6.186], [6.758, 7.174, 7.281], [8.414, 6.173, 9.39], [7.109, 6.399, 2.684]], "Si": [[7.489, 9.356, 2.421], [9.19, 3.192, 4.078], [1.095, 9.49, 9.406], [4.508, 3.124, 2.913], [6.314, 10.29, 10.769], [4.344, 6.186, 2.19], [2.303, 7.518, 7.474], [3.612, 0.208, 9.606], [0.047, 0.048, 6.936], [10.862, 7.043, 5.48], [3.752, 9.944, 6.709], [8.347, 1.549, 10.472], [3.088, 3.341, 9.792]]}}, "structure_relaxed_by_dft": {"cubic_cell_side_angstrom": 10.993, "positions_angstrom": {"Al": [[1.454, 7.302, 2.919], [10.355, 2.219, 1.319], [7.389, 3.355, 1.744], [10.874, 7.357, 0.168], [9.267, 3.334, 8.059], [1.144, 4.55, 3.916], [6.258, 7.269, 0.033], [6.513, 9.86, 5.486], [4.326, 5.411, 8.022], [8.354, 5.658, 5.223], [1.524, 10.281, 4.604], [10.335, 8.702, 3.158]], "O": [[6.881, 9.325, 3.886], [3.116, 7.069, 2.645], [5.565, 6.689, 8.094], [0.205, 8.941, 10.612], [8.819, 4.905, 8.68], [9.5, 6.797, 10.212], [9.104, 1.714, 4.811], [7.173, 5.994, 10.238], [10.926, 7.466, 1.933], [7.48, 2.742, 0.164], [9.059, 9.522, 2.376], [6.667, 10.245, 1.384], [3.597, 8.334, 6.886], [4.49, 4.336, 6.601], [0.76, 6.333, 4.255], [9.214, 2.179, 9.282], [2.751, 6.024, 7.748], [10.857, 3.752, 0.548], [9.533, 0.673, 7.095], [9.461, 1.014, 0.527], [6.708, 8.564, 6.716], [9.999, 8.199, 4.786], [1.124, 8.983, 3.487], [2.122, 10.641, 9.947], [6.023, 2.76, 2.622], [4.235, 4.342, 9.376], [1.329, 4.994, 2.165], [2.644, 4.909, 4.926], [2.331, 10.377, 6.118], [0.943, 1.599, 1.796], [7.376, 0.346, 5.952], [5.67, 6.436, 3.235], [7.016, 6.117, 6.233], [7.982, 4.108, 4.545], [2.383, 2.948, 6.383], [10.894, 3.454, 7.205], [10.565, 3.939, 4.285], [4.009, 10.752, 8.119], [4.886, 10.301, 5.657], [0.979, 7.583, 6.535], [3.449, 2.082, 2.189], [4.107, 4.588, 2.411], [7.203, 7.665, 1.707], [4.237, 2.988, 4.583], [6.439, 8.769, 10.244], [2.341, 3.872, 0.183], [0.954, 5.941, 10.908], [2.287, 0.408, 3.52], [3.541, 1.824, 9.84], [1.963, 8.238, 8.885], [9.822, 5.969, 6.074], [7.324, 0.33, 10.042], [4.865, 6.574, 0.739], [4.757, 10.725, 10.641], [7.359, 5.159, 1.852], [1.058, 1.291, 7.515], [8.128, 6.644, 3.751], [0.196, 10.002, 8.142], [0.046, 10.799, 5.359], [1.726, 2.832, 3.78], [9.023, 2.855, 2.462], [1.785, 3.36, 8.754], [8.024, 7.22, 8.259], [8.115, 2.642, 6.877]], "P": [[1.236, 2.794, 7.455], [1.091, 4.647, 0.695], [3.473, 3.862, 5.606], [2.059, 1.718, 2.829], [8.48, 1.329, 6.185], [6.761, 7.176, 7.28], [8.416, 6.169, 9.389], [7.112, 6.392, 2.685]], "Si": [[7.484, 9.349, 2.427], [9.201, 3.194, 4.076], [1.093, 9.493, 9.417], [4.519, 3.115, 2.922], [6.313, 10.289, 10.772], [4.344, 6.178, 2.198], [2.306, 7.525, 7.477], [3.606, 0.211, 9.619], [0.067, 0.054, 6.935], [10.865, 7.041, 5.488], [3.755, 9.958, 6.707], [8.347, 1.548, 10.474], [3.087, 3.347, 9.803]]}}, "run_times": ["melt and quench on the learned potential PET-MAD-S 1.6 (with VASP's single points, to correct its pressure), 6 runs (97 to 103 atoms): 3,075 to 7,934 s each on 4 vCPUs (AMD EPYC, Intel Xeon).", "r²SCAN+rVV10 relaxation in VASP, 6 runs (97 to 103 atoms): 216 to 667 s each on 16 vCPUs (AMD EPYC, Intel Xeon).", "r²SCAN response to a field in VASP, 4 runs (97 to 103 atoms): 1,053 to 1,901 s each on 16 vCPUs (AMD EPYC, Intel Xeon).", "r²SCAN response to a field in VASP (again, by damped steps, as the Born charges had missed their sum rule), 2 runs (97 to 103 atoms): 2,292 to 2,867 s each on 16 vCPUs (AMD EPYC).", "r²SCAN+rVV10 force constants in VASP, 4 runs (97 to 103 atoms): 536 to 964 s each on 16 vCPUs (AMD EPYC, Intel Xeon).", "r²SCAN+rVV10 elastic constants in VASP, 6 runs (97 to 103 atoms): 563 to 1,062 s each on 16 vCPUs (AMD EPYC, Intel Xeon).", "HSE06 levels in VASP, 4 runs (97 to 103 atoms): 108 to 225 s each on 16 vCPUs (AMD EPYC, Intel Xeon).", "r²SCAN optical spectrum in VASP, 4 runs (97 to 103 atoms): 337 to 659 s each on 16 vCPUs (AMD EPYC)."]}